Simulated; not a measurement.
{"formula": "Ge7Si25", "space_group": "P1", "property": "point defect", "of": {"defect": "P on Ge's site", "site": ["Ge", "1a", 0.8729, 0.3722, 0.751]}, "method": {"name": "HSE06 supercell at one k-point, with the atoms held where r²SCAN left them after a search in PBEsol, and corrected for its size", "program": "VASP 6.6.1, with our DFT code for the band gap and the permittivities, and pydefect 0.10.1 for the correction", "known_error": "Twenty donors' levels were 0.13 eV from measured ones on average, but the eight deeper than 0.1 eV were 0.3 off and the worst 1.2."}, "notes": ["Only the nearest neighbours are listed, so longer bonds may be left out.", "A shallow level's depth isn't the hybrid's own, since the model takes its mass and permittivity from the study in r²SCAN."], "caution": "Some of these results are doubtful; see the notes after them.", "values": {"host_band_gap_eV": 1.06, "stable_charges": [1, 0], "transition_levels": [{"charges": "+1/0", "above_valence_band_eV": 1.04, "below_conduction_band_eV": 0.03, "kind": "shallow donor"}]}, "structure": {"cell": {"a": 6.721, "b": 6.722, "c": 15.523, "alpha": 90, "beta": 90, "gamma": 70.53}, "sites": [["Ge", "1a", 0, 0, 0], ["Ge", "1a", 0.0003, 0.5004, 0.1248], ["Ge", "1a", 0.3725, 0.873, 0.7513], ["Ge", "1a", 0.3789, 0.8723, 0.2521], ["Ge", "1a", 0.8712, 0.3775, 0.2544], ["Ge", "1a", 0.8729, 0.3722, 0.751], ["Ge", "1a", 0.9951, 0.9949, 0.2534], ["Si", "1a", -0.0001, 0.4999, 0.3804], ["Si", "1a", -0.0005, 0.4994, 0.625], ["Si", "1a", -0.0003, 0.4998, 0.8767], ["Si", "1a", 0.3733, 0.3736, 0.3782], ["Si", "1a", 0.373, 0.3732, 0.6259], ["Si", "1a", 0.3732, 0.3735, 0.8771], ["Si", "1a", 0.3729, 0.8734, 0.5022], ["Si", "1a", 0.3786, 0.8727, 0.0012], ["Si", "1a", 0.3792, 0.3729, 0.1258], ["Si", "1a", 0.4953, 0.4953, 0.2525], ["Si", "1a", 0.4949, 0.4948, 0.7514], ["Si", "1a", 0.5003, 0.0002, 0.1249], ["Si", "1a", 0.4998, -0.0002, 0.3795], ["Si", "1a", 0.4995, -0.0004, 0.625], ["Si", "1a", 0.4999, -0.0003, 0.8775], ["Si", "1a", 0.5, 0.4998, 0.0009], ["Si", "1a", 0.4995, 0.4995, 0.5021], ["Si", "1a", 0.8705, 0.8768, 0.1257], ["Si", "1a", 0.8716, 0.3773, 0.9991], ["Si", "1a", 0.8722, 0.8719, 0.3808], ["Si", "1a", 0.8722, 0.8718, 0.8747], ["Si", "1a", 0.8733, 0.3726, 0.5026], ["Si", "1a", 0.8728, 0.8726, 0.6259], ["Si", "1a", 0.9948, 0.9947, 0.7506], ["Si", "1a", 0.9995, 0.9994, 0.503]], "relaxed_in": "r²SCAN", "starting_structure": "a calculated one from the Open Quantum Materials Database"}, "ground_state": {"method": "r²SCAN", "program": "our DFT code", "energy_above_hull_meV_per_atom": 6, "magnetic_order": "none"}, "notes_on_the_results": {"notes": ["Charges from +1 to −1 were calculated, in a supercell of 96 atoms whose images lie 11.0 Å apart. There, at one mean-value k-point, away from Γ, VASP relaxed nine defect structures with PBEsol, and then, with r²SCAN, the best at each charge that the defect held. A relaxation stops, often at its first step in the second functional, once it is predicted to gain under 4 meV more in the first or 8 meV in the second, and that gain is counted. One that runs out of steps may have up to 50 meV left. The size correction (after Kumagai and Oba) uses a static permittivity of 12.3. Of three sites it is on the one that is lowest at a charge of +1, by 0.02 and 0.03 eV in PBEsol. Its other charges were started only there, and on another site its levels may differ. Of the seven sites that Ge has, only three were calculated.", "VASP then ran HSE06 on two of the defect's structures and on the perfect cell, with the atoms held. Those are the states that were stable in r²SCAN or might become so, and the hybrid hasn't tested any other charge. The valence-band top is the perfect cell's highest level, moved by r²SCAN's step from its k-point to the true top, and the gap of 1.1 eV is HSE06's by our DFT code.", "As the Fermi level rises through the gap, the defect's charge goes from +1 to 0. (+1/0) is shallow: no deeper state of its electron was found, and a hydrogen-like model with a calculated band mass of 0.3 free-electron masses binds it by roughly 0.027 eV. No negative state was found to be stable in the gap.", "Counting from the valence-band top, the study from r²SCAN's energies, in the same gap, has (+1/0) shallow, about 0.027 eV from the conduction-band bottom by a hydrogen-like model.", "At a charge of +1, it has 4 Si at 2.34 Å, where Ge had 4 Si at 2.40 Å.", "In HSE06 some of the charge is in a band at a charge of 0, so that state is left out.", "At a charge of −1 the extra electrons spread widely from each of the search's usual starting structures that settled in PBEsol, whose conduction band lies too low. So three distorted starting structures were relaxed again at a k-point where that band lies 0.25 eV higher. None gave a settled structure with those electrons localised in the gap. A DX centre isn't ruled out.", "These further numbers aren't settled. A state at a charge of 0 isn't counted, since some of the charge is in a band. If it is counted, then by HSE06's own states, at +1 and 0, (+1/0) lies 0.06 eV inside the conduction band. The energy of so spread an electron depends on the cell. At its one k-point, the perfect crystal's lowest empty level lies 0.34 eV above the conduction-band bottom, and the electron gains up to 0.07 eV by exchange with itself.", "The remaining notes are on the crystal's structure and ground state.", "At its size, the gap in r²SCAN is typically 20 to 40% too narrow, by our tests, and can be under half the real one."]}, "run_times": {"this_property": ["Our DFT code, r²SCAN single point (32 atoms, 18 k-points): 12 s on 16 vCPUs (AMD EPYC).", "Our DFT code, HSE06 single point with band energies (32 atoms, 18 k-points, bands at 4 k-points): 5.1 min on 32 vCPUs (AMD EPYC).", "Our DFT code, r²SCAN single point with band energies (32 atoms, 40 k-points, bands at 4 k-points): 24 s on 16 vCPUs (AMD EPYC).", "Our DFT code, r²SCAN DFPT Γ-point phonons, permittivity and Born charges with their ground state (32 atoms, 32 k-points, 147-point k-mesh for the density and further k-points of its own for the field's response): 22 min on 16 vCPUs (AMD EPYC).", "pydefect, finite-size charge corrections, 9 runs: 2 to 4 s each on 4 vCPUs (AMD EPYC), summing to 26 s.", "Its runs, timed or not, include those on the perfect crystal, and the semilocal search for the defect's structures."]}}